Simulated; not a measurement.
{"formula": "CsSnCl3", "space_group": "Pm-3m", "property": "orbital make-up of the electronic states", "method": {"name": "r²SCAN+rVV10, with Löwdin's projections of the states", "program": "our DFT code", "known_error": "In our tests on 61 crystals, our DFT code and VASP agreed within 0.05 eV on a centre and 1 point on a share nine times in ten, but another choice of orbitals often changes a share by 10 to 60% of itself, and typically moves a centre by 0.1 eV, or by 0.3 for an early metal's d and 0.7 for a metal's p."}, "notes": ["Our DFT code projects the states on free atoms' orbitals, made orthogonal by Löwdin's method, and our own script averages over energy, so counts and shares are approximate.", "A shell's centre is the mean energy of the middle 80% of its filled states, over all its element's atoms, and its marks are the means around their 10% and 90% points. Its count includes its share of the bonds, so a formally empty shell has one too.", "Energies are from the valence-band top, and states are counted down to −17 eV. A shell may have gaps between its marks, so its centre is a mean and needn't be a level. Weight in a distant band can pull a mark far out, and the centre too.", "The shares of the highest filled and the lowest empty state are means over any states that are degenerate with them. Those within 0.3 eV can differ, since a flatter band nearby can outweigh that state.", "The rest of the states lies in shells that aren't named, such as most elements' outer s, or in no orbital, as between the atoms. Most metals' empty p shells aren't projected on, so their neighbours' counts and shares take in part of that weight.", "The empty d shell of Cs isn't projected on, so the other atoms' shares take in part of that weight.", "These states are calculated without spin–orbit coupling, which would split Cs 5p and Sn 5p.", "The remaining notes are on the crystal's structure and ground state.", "A real form can lie above another if it is made at high pressure or temperature. DFT can also misrank two forms, as r²SCAN puts rutile above anatase, and hcp Co above bcc.", "With spin–orbit coupling a gap in r²SCAN+rVV10 is usually too narrow, so it needn't be nearer the real one than the gap without."], "caution": "Some of these results are doubtful; see the notes after them.", "values": {"filled_shells": {"Cs 5p": {"electrons_per_atom": 6.0, "centre_eV": -9.62, "lower_mark_eV": -9.7, "upper_mark_eV": -9.6}, "Sn 5s": {"electrons_per_atom": 1.8, "centre_eV": -6.2, "lower_mark_eV": -9.1, "upper_mark_eV": -1.7}, "Sn 5p": {"electrons_per_atom": 1.4, "centre_eV": null, "lower_mark_eV": null, "upper_mark_eV": -2.9}, "Cl 3p": {"electrons_per_atom": 5.5, "centre_eV": -4.54, "lower_mark_eV": -6.4, "upper_mark_eV": -3.6}}, "shares_within_0.3_eV_of_the_valence_band_top_percent": {"Cl 3p": 49, "Sn 5s": 42, "Sn 5p": 7, "the rest": 2}, "shares_within_0.3_eV_of_the_conduction_band_bottom_percent": {"Sn 5p": 83, "Cl 3p": 2, "the rest": 15}, "shares_of_the_highest_filled_state_percent": {"Cl 3p": 54, "Sn 5s": 46}, "shares_of_the_lowest_empty_state_percent": {"Sn 5p": 86, "the rest": 14}}, "structure": {"cell": {"a": 5.521}, "sites": [["Cs", "1a", 0, 0, 0], ["Sn", "1b", 0.5, 0.5, 0.5], ["Cl", "3c", 0, 0.5, 0.5]], "relaxed_in": "r²SCAN+rVV10", "starting_structure": "a calculated one from the Materials Project"}, "ground_state": {"method": "r²SCAN+rVV10", "program": "our DFT code", "energy_above_hull_meV_per_atom": 27, "magnetic_order": "none"}, "notes_on_the_results": {"notes": ["Part of Sn 5p lies far down, among the s bands, which pull its lower mark down to −16.8 eV, and can pull its centre too, which comes out at −7.14 eV, so neither is given as a value.", "The highest energy at which Cs 5p holds most of the states is −9.57 eV, with no empty range between that and the next filled states.", "At the valence-band top the band is so light that few k-points lie near it, so the shares within 0.3 eV of it may be off by 10 points.", "The remaining notes are on the crystal's structure and ground state.", "The crystal lies 27 meV per atom above another structure of this formula, a measured one (COD 1527954) in space group P2_1/c.", "At its size, the gap in r²SCAN+rVV10 is typically 20 to 40% too narrow, by our tests, and can be under half the real one."]}, "run_times": {"this_property": ["Our DFT code, r²SCAN+rVV10 single point with density of states (5 atoms, 6×6×6 k-mesh, 10×10×10 k-mesh for the density of states): 17 s on 4 vCPUs (AMD EPYC)."]}}